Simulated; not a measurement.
{"formula": "NbFeNiAl", "space_group": "F-43m", "property": "orbital make-up of the electronic states", "method": {"name": "r²SCAN, with Löwdin's projections of the states", "program": "our DFT code", "known_error": "In our tests on 61 crystals, our DFT code and VASP agreed within 0.05 eV on a centre and 1 point on a share nine times in ten, but another choice of orbitals often changes a share by 10 to 60% of itself, and typically moves a centre by 0.1 eV, or by 0.3 for an early metal's d and 0.7 for a metal's p."}, "notes": ["Our DFT code projects the states on free atoms' orbitals, made orthogonal by Löwdin's method, and our own script averages over energy, so counts and shares are approximate.", "A shell's centre is the mean energy of the middle 80% of its filled states, over all its element's atoms, and its marks are the means around their 10% and 90% points. Its count includes its share of the bonds, so a formally empty shell has one too.", "Energies are from the Fermi level, and states are counted down to −12 eV, or −17 for Nb 4d and Al 3p. A shell may have gaps between its marks, so its centre is a mean and needn't be a level. Weight in a distant band can pull a mark far out, and the centre too.", "Densities of states are of both spins, and are converged to about 5%, except beside narrow peaks and in dips. Those at the Fermi level are averaged over about 0.1 eV, so beside a steep edge they take in its tail.", "The rest of the states lies in shells that aren't named, such as most elements' outer s, or in no orbital, as between the atoms. Most metals' empty p shells aren't projected on, so their neighbours' counts and shares take in part of that weight.", "The remaining notes are on the crystal's structure and ground state.", "r²SCAN puts the magnetic metals Cr, Fe and Co too low in energy beside many of their compounds, so one that has been made can seem unstable, most of all where that element is among its competing phases.", "r²SCAN can give a metal moments that are too large, or that the real one lacks, and can choose the wrong order."], "caution": "The crystal's structure or ground state is in some doubt; see the notes after the results.", "values": {"filled_shells": {"Nb 4d": {"electrons_per_atom": 4.4, "centre_eV": -2.9, "lower_mark_eV": -5.4, "upper_mark_eV": -0.7}, "Fe 3d": {"electrons_per_atom": 6.9, "centre_eV": -1.71, "lower_mark_eV": -3.7, "upper_mark_eV": -0.6}, "Ni 3d": {"electrons_per_atom": 8.7, "centre_eV": -2.74, "lower_mark_eV": -4.1, "upper_mark_eV": -1.2}, "Al 3p": {"electrons_per_atom": 2.5, "centre_eV": -3.4, "lower_mark_eV": -5.8, "upper_mark_eV": -0.9}}, "states_at_the_fermi_level_per_eV_per_atom": 0.18, "mean_states_per_eV_per_atom_in_ranges_from_the_fermi_level": {"−1.5 to 0 eV": 0.92, "−0.3 to 0 eV": 0.35, "0 to 0.3 eV": 0.14, "0 to 1.5 eV": 0.59}, "shares_at_the_fermi_level_percent": {"Nb 4d": 43, "Fe 3d": 22, "Ni 3d": 18, "Al 3p": 12, "the rest": 6}, "states_at_the_fermi_level_per_eV_per_atom_of_its_element": {"Nb 4d": 0.31, "Fe 3d": 0.16, "Ni 3d": 0.13, "Al 3p": 0.084}}, "structure": {"cell": {"a": 5.962}, "sites": [["Nb", "4a", 0, 0, 0], ["Fe", "4c", 0.25, 0.25, 0.25], ["Ni", "4d", 0.75, 0.75, 0.75], ["Al", "4b", 0.5, 0.5, 0.5]], "relaxed_in": "r²SCAN", "starting_structure": "a calculated one from the Open Quantum Materials Database"}, "ground_state": {"method": "r²SCAN", "program": "our DFT code", "energy_above_hull_meV_per_atom": 39, "magnetic_order": "ferromagnetic", "kind_of_order_is_decided_in_this_method": false}, "notes_on_the_results": {"notes": ["Within 1.5 eV of the Fermi level the density of states, per eV and atom and averaged over about 0.1 eV, is highest (1.79) at −0.95 eV. It stays above half of that from −1.18 to −0.48 eV. Within 1.5 eV of the Fermi level it is lowest (0.12) at +0.15 eV.", "The remaining notes are on the crystal's structure and ground state.", "The magnetic order is undecided, since the lowest states are too close to rank with confidence."]}, "run_times": {"this_property": ["Our DFT code, r²SCAN single point with density of states (4 atoms, 10×10×10 k-mesh, 19×19×19 k-mesh for the density of states, spin-polarised): 52 s on 4 vCPUs (Intel Xeon)."]}}